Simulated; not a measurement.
{"formula": "Al2O3", "crystal": "Al2O3", "space_group": "R-3c", "property": "how much a point defect lowers the lattice thermal conductivity", "of": {"defect": "V on Al's site", "site": "12c (0, 0, 0.1482)", "charge": -1, "unpaired_electrons": 3, "guest's_distance_from_that_site_in_r²SCAN_Å": 0.0, "masses_amu": {"V": 50.9, "Al": 27.0}, "1e20_per_cm3_as_percent_of_the_atoms": 0.085}, "series": ["Defects on Al's site in Al2O3, at a charge of −1, as scatterers of heat", "V on Al's site in Al2O3, at each charge, as a scatterer of heat", "V on Al's site in different crystals, at a charge of −1, as a scatterer of heat"], "method": {"programs": "VASP 6.6.1 for the forces, phono3py 4.13 for three-phonon scattering and the Boltzmann equation, FourPhonon 1.3 for four-phonon scattering, and our own scripts for the sum over the three lowest branches, isotope scattering (by Tamura's formula), relaxations, force constants and T-matrix", "steps": ["The defect's spin and starting structure were taken from a separate search of ours in VASP, among several structures. By that search's energies in r²SCAN, set against HSE06's band edges, this is its stable charge for Fermi levels from 5.22 to 8.11 eV above the valence-band top, in a gap of 8.11 eV.", "It was relaxed in r²SCAN in supercells of 80 and 160 sites, and from r²SCAN's structure in HSE06 and in PBEsol in 80, each at that method's own lattice constants, in a uniform background charge, with its spin held. Its distances and stretching constants are given for the large supercell in r²SCAN, and for the small one in the other two. ", "In each of those, force constants were calculated for the guest and its first neighbours, and for any far-moved or spin-bearing atoms and their neighbours, by moves of ±0.02 Å, with symmetry used for equivalent atoms. In r²SCAN's small supercell that was done for the nearest 11 atoms, out to about the second neighbours, and every method takes the outer ones' part from there. HSE06 and PBEsol take the change from the small supercell to the large one from r²SCAN. Further out, to about 8 Å, the change in the force constants comes from the defect's strain and the pure crystal's third-order constants.", "Each phonon's rate of scattering is the T-matrix's, which holds to all orders for one defect in an endless crystal (after Mingo and others, 2010). It's averaged over the defect's orientations, multiplied by the concentration, and added to the phonon's other rates. A rate that is given for a frequency is a weighted mean over the phonons within about 12% of it, each scaled to it as the fourth power (or within about 20% and as the square, for the pure crystal's). So near a sharp resonance it can be far from the rate at that very frequency. Mass and bonds interfere, so their separate parts don't add up to the whole. A resonance here is a frequency at which one scattering channel's phase shift rises through an odd multiple of π/2, where that channel scatters as strongly as it can. It may be sharp or very broad, and is counted only if the shift goes on by at least 0.1π before it falls back. The shifts are found with the crystal's spectrum smoothed over about 0.2% of its highest frequency, so a resonance that needs a sharper feature of that spectrum, such as a flat band's edge, isn't counted. In 200 tests on coarser grids of frequencies and wavevectors, 96% gave the same result within 3%. In the others the lowest resonance moved by up to 60%, or was found on only one grid.", "The pure crystal was relaxed in each method, at 0 K and with no thermal expansion. HSE06's was relaxed in r²SCAN with the hybrid's change in the forces and stress added, as found in a supercell of 80 atoms.", "Its harmonic force constants come from moving each atom by ±0.02 Å, in r²SCAN in a supercell of 160 atoms. HSE06's and PBEsol's are those, plus the method's own difference from r²SCAN in 80 atoms. Each supercell has one k-point, away from Γ, and a cutoff of 420 eV. The dipoles' long-range part has VASP's Born charges in PBEsol, and the electronic permittivity in r²SCAN from our DFT code. It's multiplied by 1.01 in HSE06 and 0.92 in PBEsol, as fitted to their distant force constants.", "Its third- and fourth-order constants were fitted to the forces in small, randomly shaken supercells, in r²SCAN and in PBEsol. HSE06 has no fit of its own. It takes r²SCAN's, with the third order multiplied by 0.99, the ratio of the two methods' cubic forces in one shaken supercell.", "The conductivity is the lattice's alone, with three-phonon, four-phonon and natural isotope scattering, and is a mean over directions unless one is named. Relaxation times were summed over a mesh of 2,535 wavevectors, except in the three lowest branches, which our own script summed over 6,000 distinct ones that crowd towards Γ. There the three- and four-phonon rates are interpolated, with the three-phonon ones near Γ calculated on meshes two and four times as fine. For longer waves than were calculated, both are taken to fall as the square of the frequency. What the full solution of the Boltzmann equation adds to the relaxation times' result was taken from a mesh of 441 wavevectors, and the tunnelling between branches was added."], "known_error": "This method missed our pass mark against measurements at 300 K. For 11 impurities that give few free carriers, r²SCAN's added thermal resistivity is typically off by a factor of 1.6, either way, where the mark was 1.5. The worst three are off by 2.5 to 3, and the conductivity itself typically by 22%. Of 21 pairs of their samples that differ clearly, 15 are in the right order. A twelfth impurity gave no result. No oxide is in that check. It's much worse for dopants that give free carriers. For five in Si, 3C-SiC and GaN, the measured added resistivity is typically four times r²SCAN's, and can be far more, probably because the carriers' own scattering is left out. So these values aren't those of a crystal with that many free carriers. The change in the force constants is cut off beyond the nearest atoms, in every method alike. Against r²SCAN's own forces for a frozen sound wave, on ten dopants, that put the bonds' part of the scattering off by about 10% in the middle of the acoustic band, and by a typical factor of 1.5 (2.7 at worst) at the lowest frequencies tested, either way. Against published calculations of 12 defects, r²SCAN's added resistivity is within 40% for nine. For three shallow dopants it's about two to four times smaller than theirs, which we haven't explained."}, "results": {"r²SCAN": {"mean_conductivity_at_300_K_without_free_carriers_W_per_m_K": {"pure": 38.8, "1e17 per cm³": 38.8, "1e18 per cm³": 38.8, "1e19 per cm³": 38.2, "1e20 per cm³": 34.2, "1e21 per cm³": 22.0}, "defects_per_cm3_that_lower_it_by": {"a tenth": 7.9e+19, "half": "over 1e21"}, "with_1e20_defects_per_cm3": {"fall_at_300_K_percent": 12, "added_thermal_resistivity_at_300_K_m_K_per_kW": 3.5, "conductivity_at_300_K_with_part_of_the_scattering_W_per_m_K": {"the change of mass alone": 36.6, "the change of the bonds alone": 35.9}, "other_conductivities_W_per_m_K": {"across c, at 300 K": {"pure": 38.9, "with_defects": 34.5}, "along c, at 300 K": {"pure": 38.7, "with_defects": 33.6}, "at 200 K": {"pure": 76.0, "with_defects": 61.3}, "at 400 K": {"pure": 26.5, "with_defects": 24.3}, "at 600 K": {"pure": 16.7, "with_defects": 15.9}, "with boundaries that limit free paths to 20 nm, at 300 K": {"pure": 13.3, "with_defects": 11.9}, "with boundaries that limit free paths to 100 nm, at 300 K": {"pure": 22.5, "with_defects": 19.5}, "with boundaries that limit free paths to 1000 nm, at 300 K": {"pure": 32.2, "with_defects": 27.8}}, "below_which_half_of_the_heat_is_carried_by_relaxation_times_at_300_K": {"frequency_THz": {"pure": 5.1}, "free_path_nm": {"pure": 53}}, "mean_scattering_rates_of_phonons_at_300_K_per_ns": {"2 THz": {"by_the_defects": 0.24, "by_their_mass_alone": 0.061, "by_their_bonds_alone": 0.17, "in_the_pure_crystal": 33}, "3 THz": {"by_the_defects": 1.4, "by_their_mass_alone": 0.37, "by_their_bonds_alone": 0.91, "in_the_pure_crystal": 75}, "4 THz": {"by_the_defects": 5.3, "by_their_mass_alone": 1.5, "by_their_bonds_alone": 3.1, "in_the_pure_crystal": 130}, "6 THz": {"by_the_defects": 55, "by_their_mass_alone": 22, "by_their_bonds_alone": 20, "in_the_pure_crystal": 260}, "8 THz": {"by_the_defects": 91, "by_their_mass_alone": 60, "by_their_bonds_alone": 45, "in_the_pure_crystal": 360}, "12 THz": {"by_the_defects": 100, "by_their_mass_alone": 30, "by_their_bonds_alone": 93, "in_the_pure_crystal": 350}}}, "lowest_resonance": {"frequency_THz": 11}, "the_guest's_neighbours": [{"to": "3 O", "distance_Å": 2.03, "stretching_constant_eV_per_Å2": 9.6}, {"to": "3 O", "distance_Å": 2.09, "stretching_constant_eV_per_Å2": 6.4}], "Al's_neighbours_in_the_pure_crystal": [{"to": "3 O", "distance_Å": 1.85, "stretching_constant_eV_per_Å2": 6.7}, {"to": "3 O", "distance_Å": 1.97, "stretching_constant_eV_per_Å2": 1.5}], "principal_stiffnesses_against_moving_that_atom_alone_eV_per_Å2": {"V": [22.5, 26.1, 26.1], "Al in the pure crystal": [20.3, 23.0, 23.0]}}, "HSE06": {"mean_conductivity_at_300_K_without_free_carriers_W_per_m_K": {"pure": 36.7, "1e17 per cm³": 36.7, "1e18 per cm³": 36.6, "1e19 per cm³": 36.2, "1e20 per cm³": 32.7, "1e21 per cm³": 21.5}, "defects_per_cm3_that_lower_it_by": {"a tenth": 9e+19, "half": "over 1e21"}, "with_1e20_defects_per_cm3": {"fall_at_300_K_percent": 11, "added_thermal_resistivity_at_300_K_m_K_per_kW": 3.3, "conductivity_at_300_K_with_part_of_the_scattering_W_per_m_K": {"the change of mass alone": 34.7, "the change of the bonds alone": 34.2}, "other_conductivities_W_per_m_K": {"across c, at 300 K": {"pure": 36.7, "with_defects": 32.9}, "along c, at 300 K": {"pure": 36.6, "with_defects": 32.2}, "at 200 K": {"pure": 71.3, "with_defects": 58.7}, "at 400 K": {"pure": 25.2, "with_defects": 23.2}, "at 600 K": {"pure": 15.9, "with_defects": 15.2}, "with boundaries that limit free paths to 20 nm, at 300 K": {"pure": 12.9, "with_defects": 11.7}, "with boundaries that limit free paths to 100 nm, at 300 K": {"pure": 21.5, "with_defects": 18.8}, "with boundaries that limit free paths to 1000 nm, at 300 K": {"pure": 30.5, "with_defects": 26.7}}, "below_which_half_of_the_heat_is_carried_by_relaxation_times_at_300_K": {"frequency_THz": {"pure": 5.1}, "free_path_nm": {"pure": 51}}, "mean_scattering_rates_of_phonons_at_300_K_per_ns": {"2 THz": {"by_the_defects": 0.24, "by_their_mass_alone": 0.063, "by_their_bonds_alone": 0.17, "in_the_pure_crystal": 35}, "3 THz": {"by_the_defects": 1.4, "by_their_mass_alone": 0.38, "by_their_bonds_alone": 0.89, "in_the_pure_crystal": 80}, "4 THz": {"by_the_defects": 5.3, "by_their_mass_alone": 1.6, "by_their_bonds_alone": 3.0, "in_the_pure_crystal": 140}, "6 THz": {"by_the_defects": 51, "by_their_mass_alone": 25, "by_their_bonds_alone": 19, "in_the_pure_crystal": 280}, "8 THz": {"by_the_defects": 87, "by_their_mass_alone": 59, "by_their_bonds_alone": 43, "in_the_pure_crystal": 380}, "12 THz": {"by_the_defects": 100, "by_their_mass_alone": 29, "by_their_bonds_alone": 93, "in_the_pure_crystal": 380}}}, "lowest_resonance": {"frequency_THz": 11}, "the_guest's_neighbours": [{"to": "3 O", "distance_Å": 2.02, "stretching_constant_eV_per_Å2": 9.7}, {"to": "3 O", "distance_Å": 2.08, "stretching_constant_eV_per_Å2": 6.4}], "Al's_neighbours_in_the_pure_crystal": [{"to": "3 O", "distance_Å": 1.85, "stretching_constant_eV_per_Å2": 6.4}, {"to": "3 O", "distance_Å": 1.97, "stretching_constant_eV_per_Å2": 1.4}], "principal_stiffnesses_against_moving_that_atom_alone_eV_per_Å2": {"V": [22.6, 25.9, 25.9], "Al in the pure crystal": [19.9, 22.7, 22.7]}}, "PBEsol": {"mean_conductivity_at_300_K_without_free_carriers_W_per_m_K": {"pure": 35.9, "1e17 per cm³": 35.9, "1e18 per cm³": 35.9, "1e19 per cm³": 35.4, "1e20 per cm³": 31.6, "1e21 per cm³": 20.2}, "defects_per_cm3_that_lower_it_by": {"a tenth": 7.9e+19, "half": "over 1e21"}, "with_1e20_defects_per_cm3": {"fall_at_300_K_percent": 12, "added_thermal_resistivity_at_300_K_m_K_per_kW": 3.8, "conductivity_at_300_K_with_part_of_the_scattering_W_per_m_K": {"the change of mass alone": 33.9, "the change of the bonds alone": 33.1}, "other_conductivities_W_per_m_K": {"across c, at 300 K": {"pure": 36.1, "with_defects": 32.0}, "along c, at 300 K": {"pure": 35.5, "with_defects": 30.7}, "at 200 K": {"pure": 69.5, "with_defects": 56.0}, "at 400 K": {"pure": 24.7, "with_defects": 22.6}, "at 600 K": {"pure": 15.6, "with_defects": 14.8}, "with boundaries that limit free paths to 20 nm, at 300 K": {"pure": 12.7, "with_defects": 11.4}, "with boundaries that limit free paths to 100 nm, at 300 K": {"pure": 21.2, "with_defects": 18.3}, "with boundaries that limit free paths to 1000 nm, at 300 K": {"pure": 29.9, "with_defects": 25.9}}, "below_which_half_of_the_heat_is_carried_by_relaxation_times_at_300_K": {"frequency_THz": {"pure": 5.0}, "free_path_nm": {"pure": 49}}, "mean_scattering_rates_of_phonons_at_300_K_per_ns": {"2 THz": {"by_the_defects": 0.3, "by_their_mass_alone": 0.069, "by_their_bonds_alone": 0.22, "in_the_pure_crystal": 36}, "3 THz": {"by_the_defects": 1.8, "by_their_mass_alone": 0.43, "by_their_bonds_alone": 1.2, "in_the_pure_crystal": 81}, "4 THz": {"by_the_defects": 6.9, "by_their_mass_alone": 1.8, "by_their_bonds_alone": 4.0, "in_the_pure_crystal": 140}, "6 THz": {"by_the_defects": 69, "by_their_mass_alone": 29, "by_their_bonds_alone": 27, "in_the_pure_crystal": 280}, "8 THz": {"by_the_defects": 86, "by_their_mass_alone": 57, "by_their_bonds_alone": 44, "in_the_pure_crystal": 360}, "12 THz": {"by_the_defects": 100, "by_their_mass_alone": 27, "by_their_bonds_alone": 95, "in_the_pure_crystal": 380}}}, "lowest_resonance": {"frequency_THz": 10}, "the_guest's_neighbours": [{"to": "3 O", "distance_Å": 2.02, "stretching_constant_eV_per_Å2": 9.1}, {"to": "3 O", "distance_Å": 2.07, "stretching_constant_eV_per_Å2": 6.2}], "Al's_neighbours_in_the_pure_crystal": [{"to": "3 O", "distance_Å": 1.86, "stretching_constant_eV_per_Å2": 6.4}, {"to": "3 O", "distance_Å": 1.97, "stretching_constant_eV_per_Å2": 1.6}], "principal_stiffnesses_against_moving_that_atom_alone_eV_per_Å2": {"V": [21.3, 24.4, 24.4], "Al in the pure crystal": [19.0, 21.7, 21.7]}}}, "agreement": "At 300 K, 1e20 of these defects per cm³ lower the mean conductivity by 12% in r²SCAN, 11% in HSE06 and 12% in PBEsol. So the methods agree closely on the added resistivity, whose largest value is 1.15 times the smallest. Beside that of the Al that it replaces, the guest's mean stiffness is 13% higher in r²SCAN, 14% higher in HSE06 and 12% higher in PBEsol. In every method the changes of mass and of the bonds scatter about equally. The lowest resonance is at 11 THz in r²SCAN, 11 THz in HSE06 and 10 THz in PBEsol.", "structure": {"host": {"cell_in_Å": {"r²SCAN": {"a": 4.754, "c": 12.98}, "HSE06": {"a": 4.751, "c": 12.973}, "PBEsol": {"a": 4.773, "c": 13.008}}, "sites_in_r²SCAN": [["Al", "12c", 0.0, 0.0, 0.1482], ["O", "18e", 0.3063, 0.0, 0.25]], "starting_structure": "a measured one from the Crystallography Open Database"}, "the_guest's_place_in_r²SCAN_as_fractions_of_the_cell": [0.0, 0.0, 0.148], "nearby_atoms_in_r²SCAN_in_Å_from_the_guest_with_x_along_a_and_y_in_the_plane_of_a_and_b": [["V", 0.0, 0.0, 0.0], ["O", 1.02, 1.51, -0.88], ["O", -1.82, 0.13, -0.88], ["O", 0.79, -1.64, -0.88], ["O", 1.53, 0.03, 1.41], ["O", -0.79, 1.31, 1.41], ["O", -0.74, -1.34, 1.41], ["Al", 0.0, 0.0, 2.63], ["Al", -2.37, 1.36, 0.48], ["Al", 0.0, -2.73, 0.48], ["Al", 2.36, 1.37, 0.48]]}, "notes": {"on all the methods": ["These values are for this defect alone, spread at random, with no clusters or precipitates. The higher concentrations may be far more than the crystal can dissolve.", "A charged defect comes with free carriers or with other defects that balance its charge, and their own scattering is left out, as is any heat that carriers conduct. For a shallow dopant, the free carriers can scatter more than the dopant does.", "The charge's pull on the ions is included only within the supercell. In 16 tests in r²SCAN, carrying it on to 11 Å by Coulomb's law typically raised the added resistivity by about 10% (from −4 to +21%), so it's probably a little low here, unless other charges screen that pull. The rates at the lowest frequencies typically rose by half, and at most nearly threefold, while some others fell. In 56 more tests it moved the lowest resonance by over 10% in about a tenth, and at most by a factor of two.", "Scattering by the defect's spin, or by its hopping between equivalent distortions, is left out.", "Spin–orbit coupling is left out.", "In r²SCAN, the added resistivity at 1e20 per cm³ changes by 0.31% without the finest mesh of wavevectors, by relaxation times, and by 2.4% if the second neighbours' own force constants come from the strain alone.", "One of the pure crystal's shear moduli can be found from its long waves in two ways, which elasticity requires to agree. As speeds of sound, they differ by 7% in r²SCAN, probably from errors in the supercell's most distant force constants. ", "The pure crystal's own force constants and scattering rates were calculated once beforehand, in 304 core-hours, which the runs below leave out.", "VASP prints its BRMIX warning once in a charged cell's first, rough run, since that starts from neutral atoms' density. That one is harmless."]}, "run_times": ["r²SCAN relaxation in VASP (80 atoms): 476 s on 16 vCPUs (AMD EPYC).", "r²SCAN force constants in VASP, 2 runs (80 atoms): 573 to 3,056 s each on 16 vCPUs (AMD EPYC, Intel Xeon).", "the change in the force constants, and the supercell's stability, 4 runs: 2 s each on 4 vCPUs (AMD EPYC, Intel Xeon).", "r²SCAN relaxation in VASP (160 atoms): 564 s on 32 vCPUs (Intel Xeon).", "r²SCAN force constants in VASP, 3 runs (160 atoms): 1,069 to 2,525 s each on 32 vCPUs (AMD EPYC, Intel Xeon).", "the T-matrix, and the Boltzmann equation in phono3py, 3 runs: 179 to 298 s each on 16 vCPUs (AMD EPYC, Intel Xeon).", "the scattering's phase shifts, for any resonances, 3 runs: 71 to 90 s each on 16 vCPUs (AMD EPYC).", "HSE06 relaxation in VASP (80 atoms): 910 s on 16 vCPUs (Intel Xeon).", "HSE06 single point, with the orbitals' phases, in VASP (80 atoms): 609 s on 16 vCPUs (AMD EPYC).", "HSE06 force constants in VASP, 3 runs (80 atoms): 1,648 to 2,589 s each on 16 vCPUs (Intel Xeon).", "PBEsol relaxation in VASP (80 atoms): 217 s on 16 vCPUs (AMD EPYC).", "PBEsol force constants in VASP (80 atoms): 745 s on 16 vCPUs (AMD EPYC)."]}